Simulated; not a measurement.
{"formula": "CrFePt2", "space_group": "I-4m2", "property": "orbital make-up of the electronic states", "method": {"name": "r²SCAN, with Löwdin's projections of the states", "program": "our DFT code", "known_error": "In our tests on 61 crystals, our DFT code and VASP agreed within 0.05 eV on a centre and 1 point on a share nine times in ten, but another choice of orbitals often changes a share by 10 to 60% of itself, and typically moves a centre by 0.1 eV, or by 0.3 for an early metal's d and 0.7 for a metal's p."}, "notes": ["Our DFT code projects the states on free atoms' orbitals, made orthogonal by Löwdin's method, and our own script averages over energy, so counts and shares are approximate.", "A shell's centre is the mean energy of the middle 80% of its filled states, over all its element's atoms, and its marks are the means around their 10% and 90% points. Its count includes its share of the bonds, so a formally empty shell has one too.", "Energies are from the Fermi level, and states are counted down to −12 eV, or −17 for Cr 3d. A shell may have gaps between its marks, so its centre is a mean and needn't be a level. Weight in a distant band can pull a mark far out, and the centre too.", "Densities of states are of both spins, and are converged to about 5%, except beside narrow peaks and in dips. Those at the Fermi level are averaged over about 0.1 eV, so beside a steep edge they take in its tail.", "The rest of the states lies in shells that aren't named, such as most elements' outer s, or in no orbital, as between the atoms. Most metals' empty p shells aren't projected on, so their neighbours' counts and shares take in part of that weight.", "These states are calculated without spin–orbit coupling, which would split Pt 5d.", "The remaining notes are on the crystal's structure and ground state.", "r²SCAN puts the magnetic metals Cr, Fe and Co too low in energy beside many of their compounds, so one that has been made can seem unstable, most of all where that element is among its competing phases.", "r²SCAN can give a metal moments that are too large, or that the real one lacks, and can choose the wrong order."], "values": {"filled_shells": {"Cr 3d": {"electrons_per_atom": 4.9, "centre_eV": -2.3, "lower_mark_eV": -5.3, "upper_mark_eV": -0.5}, "Fe 3d": {"electrons_per_atom": 6.4, "centre_eV": -3.8, "lower_mark_eV": -5.7, "upper_mark_eV": -1.2}, "Pt 5d": {"electrons_per_atom": 9.0, "centre_eV": -3.81, "lower_mark_eV": -5.9, "upper_mark_eV": -1.3}}, "states_at_the_fermi_level_per_eV_per_atom": 0.66, "mean_states_per_eV_per_atom_in_ranges_from_the_fermi_level": {"−1.5 to 0 eV": 0.93, "−0.3 to 0 eV": 0.73, "0 to 0.3 eV": 0.65, "0 to 1.5 eV": 0.95}, "shares_at_the_fermi_level_percent": {"Pt 5d": 34, "Cr 3d": 31, "Fe 3d": 21, "the rest": 15}, "states_at_the_fermi_level_per_eV_per_atom_of_its_element": {"Cr 3d": 0.82, "Fe 3d": 0.54, "Pt 5d": 0.44}}, "structure": {"cell": {"a": 3.799, "c": 7.894}, "sites": [["Cr", "2a", 0, 0, 0], ["Fe", "2c", 0, 0.5, 0.25], ["Pt", "2b", 0, 0, 0.5], ["Pt", "2d", 0, 0.5, 0.75]], "relaxed_in": "r²SCAN", "starting_structure": "a calculated one from the Alexandria database"}, "ground_state": {"method": "r²SCAN", "program": "our DFT code", "energy_above_hull_meV_per_atom": 82, "magnetic_order": "ferrimagnetic"}, "notes_on_the_results": {"notes": ["Within 1.5 eV of the Fermi level the density of states, per eV and atom and averaged over about 0.1 eV, is highest (1.51) at +0.80 eV. It stays above half of that from +0.58 to +1.48 eV. Within 1.5 eV of the Fermi level it is lowest (0.53) at −0.45 eV."]}, "run_times": {"this_property": ["Our DFT code, r²SCAN single point with density of states (4 atoms, 10×10×10 k-mesh, 19×19×19 k-mesh for the density of states, spin-polarised): 30 s on 16 vCPUs (AMD EPYC)."]}}